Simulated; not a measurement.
{"formula": "Ni6CuAl3", "space_group": "P2_1/m", "property": "relaxed structure and formation energy", "method": {"name": "r²SCAN", "program": "dft", "known_error": "On alloys and other crystals with few anions or none in our tests, it missed measured formation enthalpies by 0.05 eV per atom and volumes by 1.5% on average. Its competing phases and elements may have used any of our builds. Put on one zero, their energies agreed within 0.13 meV per atom in nine of ten, but about one magnetic run in fifty ended in another state."}, "notes": ["A learned potential took the relaxation's first steps, and DFT finished it. No distortion of lower symmetry was looked for, except any that an order of spins or orbitals brings, so the crystal may be unstable against one.", "The hull is built from a list of measured and predicted phases of these elements, in the same method. Most of those were relaxed by a learned potential and then loosely by DFT, which in a few left the potential's cell as it was.", "In our tests the cohesive energies of 22 transition metals missed by 0.4 eV per atom on average, and a compound carries its elements' errors in proportion.", "The states at the Fermi level are averaged over about 0.1 eV.", "A label such as Ni1 counts that element's sites, in the structure's order.", "The formation energy is relative to ferromagnetic fcc Ni, fcc Cu and fcc Al.", "Our list of phases has no other structure of this formula, so none was compared."], "values": {"formation_energy_eV_per_atom": -0.413, "energy_above_hull_meV_per_atom": 51, "cohesive_energy_eV_per_atom": 4.67, "band_gap_eV": 0.0, "states_at_fermi_level_per_eV_per_atom": 0.52, "unenhanced_sommerfeld_coefficient_mJ_per_K2_per_mol_of_atoms": 1.24, "density_g_per_cm3": 7.32, "volume_Å3_per_atom": 11.27, "magnetic_order": "none", "dimensions_of_bonding": 3, "is_polar": false, "nearest_neighbours_Å": {"Ni–Al": 2.4, "Ni–Cu": 2.44, "Ni–Ni": 2.45}, "neighbours": {"Ni1": "8 Ni at 2.45 to 2.55 Å and 4 Al (1 at 2.48, 1 at 2.58 and 2 at 2.61 Å) [anticuboctahedron]", "Ni2": "6 Ni (2 at 2.45, 1 at 2.52 and 3 at 2.64 Å), 5 Al at 2.46 to 2.54 Å and 1 Cu at 2.51 Å [anticuboctahedron]", "Ni3 and Ni4": "4 Al at 2.41 to 2.56 Å, 3 Cu at 2.44 to 2.48 Å and 5 Ni at 2.49 to 2.64 Å [anticuboctahedron]", "Ni5": "7 Al at 2.47 to 2.55 Å and 5 Ni at 2.48 to 2.63 Å [anticuboctahedron]", "Ni6": "4 Al (1 at 2.40, 2 at 2.45 and 1 at 2.46 Å), 1 Cu at 2.45 Å and 7 Ni at 2.46 to 2.63 Å [anticuboctahedron]", "Cu": "8 Ni at 2.44 to 2.51 Å, 2 Al at 2.57 and 2.60 Å and 2 Cu at 2.59 Å [anticuboctahedron]", "Al1": "11 Ni at 2.45 to 2.61 Å and 1 Al at 2.74 Å [anticuboctahedron]", "Al2": "8 Ni at 2.40 to 2.54 Å, 1 Cu at 2.57 Å and 3 Al (2 at 2.70 and 1 at 2.74 Å) [anticuboctahedron]", "Al3": "9 Ni at 2.41 to 2.58 Å, 1 Cu at 2.60 Å and 2 Al at 2.70 Å [anticuboctahedron]"}, "lowest_mixture_of_other_formulas": [{"formula": "Ni2Al", "space_group": "Pmma", "share_of_atoms": 0.6, "formation_energy_eV_per_atom": -0.515, "structure_is_by_analogy": true}, {"formula": "Ni2CuAl", "space_group": "P4/mmm", "share_of_atoms": 0.4, "formation_energy_eV_per_atom": -0.387, "structure_is_by_analogy": true}], "energy_above_that_mixture_meV_per_atom": 51}, "structure": {"cell": {"a": 6.705, "b": 4.093, "c": 8.862, "beta": 112.1}, "sites": [["Ni", "2e", 0.0149, 0.25, 0.1757], ["Ni", "2e", 0.017, 0.25, 0.6826], ["Ni", "2e", 0.2162, 0.25, 0.4757], ["Ni", "2e", 0.4178, 0.25, 0.279], ["Ni", "2e", 0.6158, 0.25, 0.0764], ["Ni", "2e", 0.8105, 0.25, 0.8686], ["Cu", "2e", 0.6136, 0.25, 0.5732], ["Al", "2e", 0.2061, 0.25, 0.9841], ["Al", "2e", 0.4245, 0.25, 0.7776], ["Al", "2e", 0.8295, 0.25, 0.3833]], "relaxed_in": "r²SCAN", "before_relaxation": {"source": "a calculated one from the Alexandria database", "space_group": "P2_1/m", "cell": {"a": 6.774, "b": 4.141, "c": 8.948, "beta": 111.85}, "sites": [["Ni", "2e", 0.0136, 0.25, 0.1751], ["Ni", "2e", 0.0174, 0.25, 0.6822], ["Ni", "2e", 0.2141, 0.25, 0.4762], ["Ni", "2e", 0.4171, 0.25, 0.2775], ["Ni", "2e", 0.6135, 0.25, 0.0758], ["Ni", "2e", 0.8089, 0.25, 0.8686], ["Cu", "2e", 0.6129, 0.25, 0.5724], ["Al", "2e", 0.2037, 0.25, 0.9829], ["Al", "2e", 0.4238, 0.25, 0.7768], ["Al", "2e", 0.8282, 0.25, 0.3823]]}}, "notes_on_the_results": {"notes": ["The relaxed crystal is itself among the listed phases, one from Alexandria.", "No lower state came from starting with parallel or opposed spins. The first, coarse run had moments, which died in the relaxation."]}, "run_times": {"relaxation_and_ground_state": ["The learned potential PET-OMat, first guess at the structure, which DFT may not use (20 atoms): 10 s on 4 vCPUs (AMD EPYC).", "r²SCAN single point, 11 runs: from 16 s (20 atoms, 144 k-points, light settings) to 3.8 min (40 atoms, 84 k-points, spin-polarised, light settings) on 4 vCPUs, summing to 13 min.", "r²SCAN single point (40 atoms, 72 k-points, spin-polarised, light settings): 4 s on one H100 GPU.", "r²SCAN relaxation (20 atoms, 180 k-points, spin-polarised, 5 steps): 59 s on 16 vCPUs (AMD EPYC).", "r²SCAN relaxation (20 atoms, 180 k-points, spin-polarised, 5 steps): 5 s on one H100 GPU.", "r²SCAN single point with band energies (20 atoms, 200 k-points, bands at 291 k-points): 4 s on one H100 GPU.", "Together these used 67 vCPU-minutes and 13 s of an H100."]}}